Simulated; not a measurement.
{"formula": "RbCoSeCl6", "space_group": "P1", "property": "refractive index and optical absorption", "method": {"name": "r²SCAN+U+rVV10 by independent particles, moved to HSE06's gap, without excitons, local fields, phonons or spin–orbit coupling", "program": "dft", "known_error": "We have no test on magnets, and in our tests on 54 other crystals with direct gaps over 1.2 eV, it missed the refractive index measured below the gap by 3% on average."}, "notes": ["In a magnet one shift for all transitions is crude, and those within an ion's own shell, which colour many such crystals, are missing.", "The onsets share the error of HSE06's gap. In our tests on 44 magnetic insulators of 3d metals, HSE06 missed the measured gap, mostly an edge of absorption, by 0.7 eV on average, and was usually too wide.", "The remaining notes are on the crystal's structure and ground state.", "In our tests on five chlorides and bromides, the gap in r²SCAN with a U was up to 1.5 eV too narrow.", "r²SCAN+U+rVV10 can choose the wrong magnetic order, or give one to a crystal that really has none."], "caution": "Some of these results are doubtful; see the notes after them.", "structure": {"cell": {"a": 5.973, "b": 6.526, "c": 7.072, "alpha": 99.84, "beta": 69.51, "gamma": 87.29}, "sites": [["Rb", "1a", 0, 0, 0], ["Co", "1a", 0.5053, 0.5932, 0.1805], ["Se", "1a", 0.9717, 0.4618, 0.532], ["Cl", "1a", 0.156, 0.3785, 0.7323], ["Cl", "1a", 0.229, 0.7874, 0.4823], ["Cl", "1a", 0.5539, 0.7366, -0.0979], ["Cl", "1a", 0.4176, 0.2605, 0.1391], ["Cl", "1a", 0.7673, 0.1876, 0.5302], ["Cl", "1a", 0.8594, 0.5999, 0.2335]], "relaxed_in": "r²SCAN+U+rVV10 (U = 2.3 eV on Co)", "starting_structure": "a calculated one from the Alexandria database"}, "values": {"refractive_index_at_long_wavelengths": 2.0, "electronic_permittivity": 4.01, "refractive_index_at_589_nm": 2.63, "refractive_index_at_589_nm_by_polarisation": {"at 44° from b": 2.08, "at 43° from a": 2.13, "at 51° from c": 3.69}, "birefringence_at_long_wavelengths": 0.099, "birefringence_at_589_nm": 1.613, "abbe_number": null, "onset_of_direct_absorption_at_1_per_μm_eV": 1.73, "onset_above_band_gap_eV": 0.12, "onset_of_direct_absorption_at_10_per_μm_eV": 1.74, "direct_absorption_at_589_nm_per_μm": 7.8, "efficiency_of_an_ideal_solar_cell_0.5_μm_thick_by_direct_absorption_percent": 18.4}, "ground_state": {"method": "r²SCAN+U+rVV10", "program": "dft", "energy_above_hull_meV_per_atom": 110, "magnetic_order": "antiferromagnetic"}, "notes_on_the_results": {"notes": ["Every transition is moved up by 0.75 eV, which makes the least direct gap 1.73 eV, as in HSE06. The band gap in HSE06 is 1.61 eV, and without phonons nothing is absorbed between the two.", "The transition across r²SCAN+U+rVV10's least direct gap is weak: its Kane energy 2|p|²/m is 0.08 eV, as a mean over polarisations. No transition at that point up to 3.0 eV higher has a mean Kane energy of 1 eV. But absorption is strong just above that gap, so the transition across the least direct gap doesn't describe the edge.", "Up to 9 eV, the mean ε₂, smoothed by 0.1 eV, has 5 peaks, of which the lowest in energy and the most prominent are 0.91 at 1.8 eV, 2.4 at 2.2 eV, 1.4 at 3.1 eV and 4.0 at 5.2 eV.", "Light of 589 nm lies above the direct gap, so the index there is the real part of a complex one, which we haven't tested and which can change fast with the wavelength. The mean index rises by 0.0279 from 656 to 486 nm, for an Abbe number of 57.9, which doesn't count, since the crystal absorbs at or near those wavelengths.", "The mean indices, the absorption, its onsets and the efficiency are from n and k averaged over the three principal polarisations, whose permittivities are the eigenvalues of the complex tensor. The electronic permittivity is the mean of those eigenvalues in the static limit, and so needn't be the mean index squared. At 589 nm the three polarisations have indices of 2.08, 2.13 and 3.69, and coefficients 4πk/λ of 0.14, 0.38 and 23 per μm. Where the polarisations differ much, a real film or powder can be far from their mean, depending on its grains' size and orientation.", "Sunlight (AM1.5G) offers 25.1 mA/cm² above the band gap of 1.61 eV, of which a film 500 nm thick on a mirror, with no reflection at its front, absorbs 15.4 by direct transitions. With only the radiative loss of a perfect absorber with that gap, a film's efficiency would be 18.4%.", "The remaining notes are on the crystal's structure and ground state.", "The crystal's relaxation moved far from the starting structure."]}, "run_times": {"this_property": ["HSE06 single point with band energies (18 atoms, 18 k-points, bands at 7 k-points, spin-polarised): 82 s on 32 vCPUs (Intel Xeon).", "r²SCAN+U+rVV10 single point with independent-particle optics (18 atoms, 90 k-points, 184 bands, k·p interpolation between the k-points, spin-polarised): 15 min on 16 vCPUs (Intel Xeon).", "r²SCAN+U+rVV10 single point with independent-particle optics (18 atoms, 90 k-points, 1 k-point for the optics, 38 empty bands, spin-polarised): 3.3 min on 16 vCPUs (Intel Xeon).", "Together these used 5.6 vCPU-hours."]}}